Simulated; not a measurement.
{"molecule": "NbBr5", "what": "How niobium pentabromide ionises, takes up an electron and breaks into ions, in the gas", "formula": "Br5Nb", "about": "Each species is calculated as one molecule in vacuum, in its lowest form found. Molecules are chosen to fill series, and some have never been made.", "series": ["The ions of MBr5, in the gas", "The ions of NbX5, in the gas", "The ions of NbBrₙ, in the gas", "Ions by the loss of Br from MBr5, in the gas", "Ions by the loss of X from NbX5, in the gas", "Ions by the loss of Br from NbBrₙ, in the gas"], "method": {"program": "PySCF 2.15.1, with density fitting. Our own code converges most of its orbitals, by direct minimisation, moves the atoms, and does some of its sums in a faster order.", "structures": "Relaxed in ωB97X-D3(BJ) and def2-TZVP (def2-SVP on C and H past 12 atoms), with core potentials beyond Kr, and with diffuse s and p functions for an anion. Differences of its forces gave the harmonic vibrations. Hirshfeld's charges and spins rest on spherical, spin-restricted Hartree–Fock atoms in their ground configurations, with fractional fillings.", "search": "A neutral's shapes, conformers and spins were searched with the learned potential OrbMol-v2, and then with DFT. Each ion was relaxed in its likely spins, first in def2-SVP, from the neutral's structure, from forms that the potential proposed and, with up to 8 atoms, from stretched and bent ones. It's the lowest form that any start reached, even if its bonds changed. Other isomers weren't searched for, and may lie lower.", "energies": "Differences of single points on those structures, with all electrons and scalar relativity (X2C), in x2c-TZVPPall with diffuse s, p and d functions (on H, x2c-TZVPall with a diffuse s). Each electronic state is the lowest found in ωB97X-D3(BJ), and the other methods start from it. Open shells are unrestricted, and so is a singlet where that was found to lower it. The main method is ωB97M-V, whose VV10 term is added after convergence, and B2GP-PLYP is a double hybrid. Each species has the spin that is lowest in ωB97M-V, unless all three other functionals put another lower. PBE0, and r²SCAN more so, tend to spread a hole or an extra electron too widely, which makes such ions too stable. An anion counts only if it holds its electron, in ωB97M-V and at its own structure, since the energy of one that doesn't depends on the basis.", "CCSD(T)": "On BHandHLYP's determinant of the same state, in x2c-QZVPPall with diffuse s to f functions (on H, x2c-TZVPPall with diffuse s and p). The empty orbitals are cut to the natural ones with fillings over about 10⁻⁴, and MP2 adds the rest. The valence is correlated, with the outer core of groups 1 to 12 and the filled d shell of groups 13 and 14. It isn't extrapolated to a complete basis.", "shared_terms": "Every method's value includes the same spin–orbit shift, from two-component X2C with Boettger's screening, in a split-valence basis, with 30% exact and 70% non-collinear Slater exchange, whose spin part is scaled where a transition metal's spin would otherwise change. In tests that scaling itself lowered a state by up to 0.14 eV (2% of an ionisation energy), and which states had it isn't recorded. The shift can also miss much of a degenerate level's lowering, which matters most in small radicals of heavy metals. Adiabatic values and thresholds are for 0 K, with the same unscaled zero-point energies. Vertical ones have none. An affinity is positive where the anion lies below the neutral.", "neutrals_whose_search_was_refined_in_PBE0-D3(BJ)_in_dft": ["NbBr5", "NbBr4"]}, "checks_against_measurements": ["On 24 measured vertical ionisation energies of transition metals' compounds (d⁰ and d¹⁰ halides and oxides, metallocenes and two carbonyls), ωB97M-V is off by a mean of 0.22 eV (2.3%), which passes the limit of 5% that was set beforehand, as do its trends. It had no case like this one, so this counts as unchecked.", "On 23 measured adiabatic ionisation energies of transition metals' compounds (small oxides, carbonyls, Cp compounds and three monofluorides), ωB97M-V is off by a mean of 0.22 eV (2.9%), which passes the limit of 5% that was set beforehand, as do its trends. It had no case like this one, so this counts as unchecked.", "On 36 measured adiabatic electron affinities of transition metals' compounds (mostly oxides and carbonyls, with only two halides), ωB97M-V is off by a mean of 0.20 eV (9.8%), which passes the limit of 12% that was set beforehand, as do its trends. It had no case like this one, so this counts as unchecked.", "On 14 measured vertical detachment energies (two thirds of them of metal halides' closed-shell anions), ωB97M-V is off by a mean of 0.13 eV (2.7%), but that is too few to judge. It gave no value for 1 more. Its mean signed error is -2.0%, and its largest is 0.22 eV. Its differences between related molecules are 17% off, and 5 of the 5 that are clearly not zero have the right sign. The other methods' mean errors are PBE0-D3(BJ) 11.1% on 14, r²SCAN-D4 15.0% on 14, B2GP-PLYP-D3(BJ) 5.4% on 14, CCSD(T) 1.2% on 14.", "On 16 measured thresholds of dissociative ionisation (of halomethanes, three hydrides and three carbonyls), ωB97M-V is off by a mean of 0.25 eV (2.1%), which passes the limit of 3% that was set beforehand, as do its trends. It had no case like this one, so this counts as unchecked.", "Vertical affinities and the other thresholds have no check of their own."], "check_of_the_search": "120 of these molecules, of up to 25 atoms, were drawn at random and calculated again from other starts, with twice the search. Of 63 main-group ones, 59 kept their ionisation energies and adiabatic affinity within 0.05 eV (about 0.5% of an ionisation energy), and in 1 a value changed by over 0.2 eV or only one search found the ion. Of 57 with a transition metal, 54 kept their ionisation energies and adiabatic affinity within 0.05 eV (about 0.5% of an ionisation energy), and in none a value changed by over 0.2 eV or only one search found the ion.", "check_in_a_second_code": "Psi4 1.11 repeated ωB97M-V's single points for 56 small molecules drawn at random, from its own first guess and with no search for the electronic state. Of 99 adiabatic ionisation energies and affinities, 88 agree within 0.02 eV (about 0.2% of an ionisation energy, or 1% of an affinity), and 9 differ by over 0.1 eV. In 8 of those Psi4's total energies are the higher, as they would be if it stopped in a higher state. The median difference is 0.3 meV. ", "doubts": ["Some of these results are doubtful; see the notes after them."], "ionisation": {"vertical_ionisation_energy": {"eV": {"ωB97M-V": 10.1, "PBE0-D3(BJ)": 9.71, "r²SCAN-D4": 9.48, "B2GP-PLYP-D3(BJ)": 9.94, "CCSD(T)": 9.97}, "agreement": "They agree on its sign, and span 0.62 eV (6% of ωB97M-V's).", "of_which_eV": {"spin–orbit": -0.13}}, "adiabatic_ionisation_energy": {"the_ion_is": "rearranged", "eV": {"ωB97M-V": 9.21, "PBE0-D3(BJ)": 9.07, "r²SCAN-D4": 9.07, "B2GP-PLYP-D3(BJ)": 9.13, "CCSD(T)": 9.22}, "agreement": "They agree on its sign, and span 0.15 eV (2% of ωB97M-V's).", "of_which_eV": {"zero-point": 0.01, "spin–orbit": -0.01}}, "the_ion's_relaxation_from_the_neutral's_structure_in_ωB97M-V_eV": -1.02, "the_orbital_that_is_emptied_in_ωB97M-V": {"percent_on": {"Br 4p": 99}, "rms_radius_Å": 2.3, "without_that_electron_it_is_a": "doublet"}, "notes": ["NbBr5⁺ has 1 new Br–Br contact at a bonding distance (2.74 Å).", "A spectrum is unlikely to show the adiabatic value, since that form is so unlike the neutral, and a barrier may lie between them."]}, "attachment": {"vertical_electron_affinity": {"eV": {"ωB97M-V": 3.32, "PBE0-D3(BJ)": 3.03, "r²SCAN-D4": 2.78, "B2GP-PLYP-D3(BJ)": 2.84, "CCSD(T)": 3.05}, "agreement": "They agree on its sign, and span 0.54 eV (16% of ωB97M-V's).", "of_which_eV": {"spin–orbit": 0.04}}, "adiabatic_electron_affinity": {"eV": {"ωB97M-V": 3.62, "PBE0-D3(BJ)": 3.3, "r²SCAN-D4": 3.11, "B2GP-PLYP-D3(BJ)": 3.13, "CCSD(T)": 3.38}, "agreement": "They agree on its sign, and span 0.51 eV (14% of ωB97M-V's).", "of_which_eV": {"zero-point": 0.02, "spin–orbit": 0.03}}, "anion's_vertical_detachment_energy": {"eV": {"ωB97M-V": 3.74, "PBE0-D3(BJ)": 3.4, "r²SCAN-D4": 3.12, "B2GP-PLYP-D3(BJ)": 3.18, "CCSD(T)": 3.4}, "agreement": "They agree on its sign, and span 0.62 eV (17% of ωB97M-V's).", "of_which_eV": {"spin–orbit": 0.02}}, "the_ion's_relaxation_from_the_neutral's_structure_in_ωB97M-V_eV": -0.29, "the_extra_electron's_orbital_in_the_relaxed_anion_in_ωB97M-V": {"percent_on": {"Nb 4d": 67, "Br 4p": 28, "beyond the free atoms' filled and partly filled shells": 5}, "rms_radius_Å": 1.7, "without_that_electron_it_is_a": "singlet"}}, "breaking": {"a_threshold_is": "The least energy that an electron has to bring, for two parts at rest in their lowest forms. An ion can appear later than that, since no barrier or rate of breaking is calculated, and attachment happens only at the molecule's resonances, which aren't calculated either. A negative threshold means that the step gives out energy. To break a bond into neutrals or an ion pair, an electron usually has to excite the molecule first, which can take several eV more than the energy given. Only the breaks that are listed were calculated, and another, such as one within a ligand or the loss of H2 or HX, may need less.", "breaks": [{"parts": [{"species": "NbBr4", "name": "niobium tetrabromide", "spins": {"NbBr4": "doublet", "NbBr4⁺": "singlet", "NbBr4⁻": "triplet"}, "in_ωB97M-V_eV": {"adiabatic ionisation energy": 7.68, "adiabatic electron affinity": 2.92}}, {"species": "Br", "name": "bromine atom", "spins": {"Br": "doublet", "Br⁺": "triplet", "Br⁻": "singlet"}, "in_ωB97M-V_eV": {"adiabatic ionisation energy": 11.71, "adiabatic electron affinity": 3.23}}], "thresholds": [{"bond dissociation energy at 0 K": "NbBr5 → NbBr4 + Br", "eV": {"ωB97M-V": 1.88, "PBE0-D3(BJ)": 2.19, "r²SCAN-D4": 2.39, "B2GP-PLYP-D3(BJ)": 2.39, "CCSD(T)": 2.14}, "agreement": "They agree on its sign, and span 0.51 eV (27% of ωB97M-V's).", "of_which_eV": {"zero-point": -0.03, "spin–orbit": -0.14}}, {"dissociative ionisation": "e⁻ + NbBr5 → NbBr4⁺ + Br + 2 e⁻", "eV": {"ωB97M-V": 9.56, "PBE0-D3(BJ)": 9.66, "r²SCAN-D4": 9.68, "B2GP-PLYP-D3(BJ)": 9.62, "CCSD(T)": 9.57}, "agreement": "They agree on its sign, and span 0.12 eV (1% of ωB97M-V's).", "of_which_eV": {"zero-point": -0.01, "spin–orbit": -0.15}, "dissociation_energy_of_NbBr5⁺_into_these_in_ωB97M-V_eV": 0.35}, {"dissociative ionisation": "e⁻ + NbBr5 → NbBr4 + Br⁺ + 2 e⁻", "eV": {"ωB97M-V": 13.59, "PBE0-D3(BJ)": 13.94, "r²SCAN-D4": 14.2, "B2GP-PLYP-D3(BJ)": 14.06, "CCSD(T)": 13.82}, "agreement": "They agree on its sign, and span 0.61 eV (4% of ωB97M-V's).", "of_which_eV": {"zero-point": -0.03, "spin–orbit": -0.19}, "dissociation_energy_of_NbBr5⁺_into_these_in_ωB97M-V_eV": 4.38}, {"dissociative attachment": "e⁻ + NbBr5 → NbBr4⁻ + Br", "eV": {"ωB97M-V": -1.04, "PBE0-D3(BJ)": -0.54, "r²SCAN-D4": -0.22, "B2GP-PLYP-D3(BJ)": -0.22, "CCSD(T)": -0.63}, "agreement": "They agree on its sign, and span 0.82 eV (79% of ωB97M-V's).", "of_which_eV": {"zero-point": -0.05, "spin–orbit": -0.13}, "dissociation_energy_of_NbBr5⁻_into_these_in_ωB97M-V_eV": 2.58}, {"dissociative attachment": "e⁻ + NbBr5 → NbBr4 + Br⁻", "eV": {"ωB97M-V": -1.35, "PBE0-D3(BJ)": -1.07, "r²SCAN-D4": -0.94, "B2GP-PLYP-D3(BJ)": -0.84, "CCSD(T)": -1.12}, "agreement": "They agree on its sign, and span 0.51 eV (38% of ωB97M-V's).", "of_which_eV": {"zero-point": -0.03, "spin–orbit": 0.01}, "dissociation_energy_of_NbBr5⁻_into_these_in_ωB97M-V_eV": 2.27}, {"ion pair": "e⁻ + NbBr5 → NbBr4⁺ + Br⁻ + e⁻", "eV": {"ωB97M-V": 6.33, "PBE0-D3(BJ)": 6.4, "r²SCAN-D4": 6.36, "B2GP-PLYP-D3(BJ)": 6.38, "CCSD(T)": 6.31}, "agreement": "They agree on its sign, and span 0.09 eV (1% of ωB97M-V's).", "of_which_eV": {"zero-point": -0.01, "spin–orbit": 0.0}}]}], "notes": ["In ωB97M-V the lowest dissociative ionisation here is e⁻ + NbBr5 → NbBr4⁺ + Br + 2 e⁻, at 9.56 eV. It's the lowest in the other methods too.", "In ωB97M-V the lowest dissociative attachment here is e⁻ + NbBr5 → NbBr4 + Br⁻, at -1.35 eV. It's the lowest in the other methods too."]}, "structures": [{"species": "NbBr5", "spin": "singlet", "in_ωB97X-D3(BJ)": {"parts": [{"part": "Nb", "count": 1, "Hirshfeld_charge_e": 0.61}, {"part": "Br", "count": 3, "distances_Å": {"Nb–Br": 2.401}, "Hirshfeld_charge_e": -0.1}, {"part": "Br", "count": 2, "distances_Å": {"Nb–Br": 2.45}, "Hirshfeld_charge_e": -0.16}], "angles_degrees": {"Br–Nb–Br": [90, 120, 180]}, "zero_point_energy_eV": 0.128, "harmonic_wavenumbers_cm⁻¹": "31 32 101 101 118 118 122 202 259 315 336 336", "atoms_Å": "Nb 0.000 0.000 0.000; Br -0.759 1.143 -1.970; Br -0.037 2.113 1.240; Br -1.597 -0.923 1.538; Br 2.353 -0.214 0.431; Br 0.029 -2.115 -1.238"}}, {"species": "NbBr5⁺", "spin": "doublet", "⟨S²⟩_in_ωB97M-V": 0.76, "starts_relaxed": {"by the learned potential": 17, "by DFT": 6}, "in_ωB97X-D3(BJ)": {"parts": [{"part": "Nb", "count": 1, "Hirshfeld_charge_e": 0.64, "Hirshfeld_spin": 0.01}, {"part": "Br", "count": 2, "distances_Å": {"Nb–Br": 2.541}, "Hirshfeld_charge_e": 0.1, "Hirshfeld_spin": 0.49}, {"part": "Br", "count": 1, "distances_Å": {"Nb–Br": 2.32}, "Hirshfeld_charge_e": 0.09, "Hirshfeld_spin": 0.0}, {"part": "Br", "count": 2, "distances_Å": {"Nb–Br": 2.354}, "Hirshfeld_charge_e": 0.03, "Hirshfeld_spin": 0.0}], "angles_degrees": {"Br–Nb–Br": [65, 88, 89, 100, 105, 106, 107, 142, 144]}, "zero_point_energy_eV": 0.134, "harmonic_wavenumbers_cm⁻¹": "2 77 78 96 99 106 173 184 259 348 351 384", "atoms_Å": "Nb 0.000 0.000 0.000; Br -1.431 1.422 -1.546; Br 0.173 2.502 0.389; Br -1.466 -0.821 1.599; Br 2.151 -0.213 0.933; Br 0.121 -1.627 -1.695"}}, {"species": "NbBr5⁻", "spin": "doublet", "⟨S²⟩_in_ωB97M-V": 0.75, "starts_relaxed": {"by the learned potential": 17, "by DFT": 6}, "in_ωB97X-D3(BJ)": {"parts": [{"part": "Nb", "count": 1, "Hirshfeld_charge_e": 0.47, "Hirshfeld_spin": 0.82}, {"part": "Br", "count": 2, "distances_Å": {"Nb–Br": 2.456}, "Hirshfeld_charge_e": -0.24, "Hirshfeld_spin": 0.01}, {"part": "Br", "count": 2, "distances_Å": {"Nb–Br": 2.539}, "Hirshfeld_charge_e": -0.35, "Hirshfeld_spin": 0.06}, {"part": "Br", "count": 1, "distances_Å": {"Nb–Br": 2.466}, "Hirshfeld_charge_e": -0.28, "Hirshfeld_spin": 0.05}], "angles_degrees": {"Br–Nb–Br": [90, 117, 118, 125, 179]}, "zero_point_energy_eV": 0.108, "harmonic_wavenumbers_cm⁻¹": "25i 42 51 91 99 100 106 180 228 265 270 310", "atoms_Å": "Nb 0.000 0.000 0.000; Br -1.025 1.128 -1.926; Br -0.010 2.180 1.302; Br -1.248 -1.092 1.813; Br 2.462 -0.052 0.134; Br 0.037 -2.183 -1.296"}}], "notes_on_the_results": {"doubts": ["ωB97M-V is 0.41 eV from CCSD(T) for e⁻ + NbBr5 → NbBr4⁻ + Br, so the main value is unsure.", "CCSD(T) is unsure, since its triples move it by 0.83 eV for e⁻ + NbBr5 → NbBr4⁻ + Br."]}, "run_times": ["ωB97X-D3(BJ) relaxations of a neutral species, with its vibrations, and its single points in four functionals and with spin–orbit coupling, and its ions at that structure, its Hartree–Fock orbitals and its dipole in small fields, in PySCF, 2 runs (5 to 6 atoms): 1,600 to 3,291 s each on 8 vCPUs (AMD EPYC).", "CCSD(T) in a quadruple-zeta basis, in PySCF, 6 runs (6 atoms): 597 to 7,928 s each on 32 vCPUs (AMD EPYC, Intel Xeon).", "search over the ions' shapes, conformers and spins, with the learned potential OrbMol-v2, 2 runs (5 to 6 atoms): 15 to 21 s each on 4 vCPUs (AMD EPYC).", "ωB97X-D3(BJ) relaxations of a cation, with its vibrations, and its single points in four functionals and with spin–orbit coupling, in PySCF, 2 runs (5 to 6 atoms): 1,136 to 4,043 s each on 8 vCPUs (AMD EPYC).", "ωB97X-D3(BJ) relaxations of an anion, with its vibrations, and its single points in four functionals and with spin–orbit coupling, in PySCF, 2 runs (5 to 6 atoms): 3,539 to 4,710 s each on 8 vCPUs (AMD EPYC).", "CCSD(T) in a quadruple-zeta basis, in PySCF, 6 runs (5 atoms): 235 to 3,536 s each on 16 vCPUs (AMD EPYC).", "ωB97X-D3(BJ) relaxations of a neutral species, with its vibrations, and its single points in four functionals and with spin–orbit coupling, and its ions at that structure, its Hartree–Fock orbitals and its dipole in small fields, in PySCF (1 atoms): 18 s on 4 vCPUs (AMD EPYC).", "CCSD(T) in a quadruple-zeta basis, in PySCF, 3 runs (1 atoms): 13 to 16 s each on 4 vCPUs (AMD EPYC).", "ωB97X-D3(BJ) relaxations of a cation, with its vibrations, and its single points in four functionals and with spin–orbit coupling, in PySCF (1 atoms): 17 s on 4 vCPUs (AMD EPYC).", "ωB97X-D3(BJ) relaxations of an anion, with its vibrations, and its single points in four functionals and with spin–orbit coupling, in PySCF (1 atoms): 22 s on 4 vCPUs (AMD EPYC)."]}